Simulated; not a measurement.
{"series": "the step X–F → bare X + F in a nearby bond (X is the site's own atom), at the dangling bonds in a stack of SiO₂ on strained Si₀.₇₅Ge₀.₂₅(001)", "what_changes": "the site", "about": "These values are gathered from the members' own records, and the series may have further members that aren't given here. A pair of members is compared in the methods that have both. The methods disagree on it if two put it in opposite orders, each by more than any stated margin, and it's otherwise too close to tell if one is within that margin. Signs are counted likewise. A percentage is null where the mean size is within the margin. Agreement between methods doesn't show that they're right.", "quantities": [{"quantity": "the barrier from the start, in eV", "methods_and_checks": ["Plane-wave PAW DFT, with waves that fade out about a cutoff of 510 eV and end at 561, the one k-point (¼, ¼, ¼) and 0.01 eV of Gaussian smearing. A learned potential proposed each route, and r²SCAN and HSE06 each relaxed its ends and its elastic band, unless a member's note says otherwise. The other hybrids are single points on HSE06's path, and the other functionals on r²SCAN's. Each member has its own lowest route, so the partner atoms can differ, as well as what the series changes. A route has a start and an end. Each is this route's own local minimum, with the reactants or the products side by side, and their lowest form can lie well under it. A site alone was relaxed once from the clean stack's structure, with no search for lower forms. Against 10 measured activation energies of H₂'s reaction with dangling bonds and of the H's loss, with zero-point terms, HSE06 was 0.35 eV off on average (16% of their size). That missed our marks, but beat predicting no change between like cases. The others' mean misses were: HISS 0.36 eV (17%), r²SCAN 0.39 eV (18%). At the Si and Ge of a channel, its barriers counted from H₂ in the gas were on average 0.33 eV too low (21%), and its energies to free an H atom 0.48 eV too high (18%). Some of the measured barriers count from H₂ dissolved in the oxide, which could move that first error by 0.1 eV (6%) either way. Those are all in Si, SiGe, SiC or SiO₂, and no other material's, passivant's or step's energy was checked. On SiO₂ on strained Si₀.₇₅Ge₀.₂₅(001): The disorder of so small a cell leaves a built-in field of about 0.5 V/nm in the film, in HSE06, which shifts its levels with depth. The alloy's order has two planes of pure Si and two of half Ge in turn, which a trend with depth will follow. The three planes beside interface 2 have no Ge."], "members": [{"member": "a dangling bond on Si, backed by three Si, at H110, 0.8 Å into the Si₀.₇₅Ge₀.₂₅ from interface 2, strained Si₀.₇₅Ge₀.₂₅(001) under SiO₂", "note": "In HSE06 and r²SCAN F209 ends on Si4 alone, and not midway in a bond. In r²SCAN another route's end, with the products placed otherwise, lies 0.28 eV under this one's, so the barrier from there is that much higher.", "HSE06": 2.56, "HISS": 2.8, "r²SCAN": 2.47, "RPBE": 2.23}, {"member": "a dangling bond on Si, backed by two Si and one Ge (a model of the Pb1 centre), at H109, 1.0 Å into the Si₀.₇₅Ge₀.₂₅ from interface 1, strained Si₀.₇₅Ge₀.₂₅(001) under SiO₂", "note": "In HSE06 and r²SCAN F209 ends on Si99 alone, and not midway in a bond.", "HSE06": 2.25, "HISS": 2.44, "r²SCAN": 2.2, "RPBE": 2.0}, {"member": "a dangling bond on Si, backed by two Si and one O, at H111, 0.7 Å into the Si₀.₇₅Ge₀.₂₅ from interface 2, strained Si₀.₇₅Ge₀.₂₅(001) under SiO₂", "HSE06": 2.92, "HISS": 3.07, "r²SCAN": 2.75, "RPBE": 2.68}], "agreement": {"margin": 0.05, "all methods": {"on_each_member's_sign": {"agree": 3, "disagree": 0}, "on_each_pair's_order": {"agree": 3, "disagree": 0}}, "HISS against HSE06": {"on_each_member's_sign": {"agree": 3, "disagree": 0}, "on_each_pair's_order": {"agree": 3, "disagree": 0}, "mean_difference": 0.193, "mean_absolute_difference_as_percent_of_the_mean_size": 7.5, "mean_absolute_difference_in_changes_between_members_as_percent_of_their_mean_size": 13.4}, "r²SCAN against HSE06": {"on_each_member's_sign": {"agree": 3, "disagree": 0}, "on_each_pair's_order": {"agree": 3, "disagree": 0}, "mean_difference": -0.103, "mean_absolute_difference_as_percent_of_the_mean_size": 4.0, "mean_absolute_difference_in_changes_between_members_as_percent_of_their_mean_size": 17.9}, "RPBE against HSE06": {"on_each_member's_sign": {"agree": 3, "disagree": 0}, "on_each_pair's_order": {"agree": 3, "disagree": 0}, "mean_difference": -0.273, "mean_absolute_difference_as_percent_of_the_mean_size": 10.6, "mean_absolute_difference_in_changes_between_members_as_percent_of_their_mean_size": 13.4}}}, {"quantity": "the reverse barrier, in eV", "methods_and_checks": ["Plane-wave PAW DFT, with waves that fade out about a cutoff of 510 eV and end at 561, the one k-point (¼, ¼, ¼) and 0.01 eV of Gaussian smearing. A learned potential proposed each route, and r²SCAN and HSE06 each relaxed its ends and its elastic band, unless a member's note says otherwise. The other hybrids are single points on HSE06's path, and the other functionals on r²SCAN's. Each member has its own lowest route, so the partner atoms can differ, as well as what the series changes. A route has a start and an end. Each is this route's own local minimum, with the reactants or the products side by side, and their lowest form can lie well under it. A site alone was relaxed once from the clean stack's structure, with no search for lower forms. Against 10 measured activation energies of H₂'s reaction with dangling bonds and of the H's loss, with zero-point terms, HSE06 was 0.35 eV off on average (16% of their size). That missed our marks, but beat predicting no change between like cases. The others' mean misses were: HISS 0.36 eV (17%), r²SCAN 0.39 eV (18%). At the Si and Ge of a channel, its barriers counted from H₂ in the gas were on average 0.33 eV too low (21%), and its energies to free an H atom 0.48 eV too high (18%). Some of the measured barriers count from H₂ dissolved in the oxide, which could move that first error by 0.1 eV (6%) either way. Those are all in Si, SiGe, SiC or SiO₂, and no other material's, passivant's or step's energy was checked. On SiO₂ on strained Si₀.₇₅Ge₀.₂₅(001): The disorder of so small a cell leaves a built-in field of about 0.5 V/nm in the film, in HSE06, which shifts its levels with depth. The alloy's order has two planes of pure Si and two of half Ge in turn, which a trend with depth will follow. The three planes beside interface 2 have no Ge."], "members": [{"member": "a dangling bond on Si, backed by three Si, at H110, 0.8 Å into the Si₀.₇₅Ge₀.₂₅ from interface 2, strained Si₀.₇₅Ge₀.₂₅(001) under SiO₂", "note": "In HSE06 and r²SCAN F209 ends on Si4 alone, and not midway in a bond. In r²SCAN another route's end, with the products placed otherwise, lies 0.28 eV under this one's, so the barrier from there is that much higher.", "HSE06": 0.19, "HISS": 0.18, "r²SCAN": 0.24, "RPBE": 0.11}, {"member": "a dangling bond on Si, backed by two Si and one Ge (a model of the Pb1 centre), at H109, 1.0 Å into the Si₀.₇₅Ge₀.₂₅ from interface 1, strained Si₀.₇₅Ge₀.₂₅(001) under SiO₂", "note": "In HSE06 and r²SCAN F209 ends on Si99 alone, and not midway in a bond.", "HSE06": 0.38, "HISS": 0.36, "r²SCAN": 0.38, "RPBE": 0.31}, {"member": "a dangling bond on Si, backed by two Si and one O, at H111, 0.7 Å into the Si₀.₇₅Ge₀.₂₅ from interface 2, strained Si₀.₇₅Ge₀.₂₅(001) under SiO₂", "HSE06": 0.82, "HISS": 0.8, "r²SCAN": 0.66, "RPBE": 0.73}], "agreement": {"margin": 0.05, "all methods": {"on_each_member's_sign": {"agree": 3, "disagree": 0}, "on_each_pair's_order": {"agree": 3, "disagree": 0}}, "HISS against HSE06": {"on_each_member's_sign": {"agree": 3, "disagree": 0}, "on_each_pair's_order": {"agree": 3, "disagree": 0}, "mean_difference": -0.0167, "mean_absolute_difference_as_percent_of_the_mean_size": 3.6, "mean_absolute_difference_in_changes_between_members_as_percent_of_their_mean_size": 1.6}, "r²SCAN against HSE06": {"on_each_member's_sign": {"agree": 3, "disagree": 0}, "on_each_pair's_order": {"agree": 3, "disagree": 0}, "mean_difference": -0.0367, "mean_absolute_difference_as_percent_of_the_mean_size": 15.1, "mean_absolute_difference_in_changes_between_members_as_percent_of_their_mean_size": 33.3}, "RPBE against HSE06": {"on_each_member's_sign": {"agree": 3, "disagree": 0}, "on_each_pair's_order": {"agree": 3, "disagree": 0}, "mean_difference": -0.08, "mean_absolute_difference_as_percent_of_the_mean_size": 17.3, "mean_absolute_difference_in_changes_between_members_as_percent_of_their_mean_size": 3.2}}}, {"quantity": "the reaction energy, in eV", "methods_and_checks": ["Plane-wave PAW DFT, with waves that fade out about a cutoff of 510 eV and end at 561, the one k-point (¼, ¼, ¼) and 0.01 eV of Gaussian smearing. A learned potential proposed each route, and r²SCAN and HSE06 each relaxed its ends and its elastic band, unless a member's note says otherwise. The other hybrids are single points on HSE06's path, and the other functionals on r²SCAN's. Each member has its own lowest route, so the partner atoms can differ, as well as what the series changes. A route has a start and an end. Each is this route's own local minimum, with the reactants or the products side by side, and their lowest form can lie well under it. A site alone was relaxed once from the clean stack's structure, with no search for lower forms. Against 10 measured activation energies of H₂'s reaction with dangling bonds and of the H's loss, with zero-point terms, HSE06 was 0.35 eV off on average (16% of their size). That missed our marks, but beat predicting no change between like cases. The others' mean misses were: HISS 0.36 eV (17%), r²SCAN 0.39 eV (18%). At the Si and Ge of a channel, its barriers counted from H₂ in the gas were on average 0.33 eV too low (21%), and its energies to free an H atom 0.48 eV too high (18%). Some of the measured barriers count from H₂ dissolved in the oxide, which could move that first error by 0.1 eV (6%) either way. Those are all in Si, SiGe, SiC or SiO₂, and no other material's, passivant's or step's energy was checked. On SiO₂ on strained Si₀.₇₅Ge₀.₂₅(001): The disorder of so small a cell leaves a built-in field of about 0.5 V/nm in the film, in HSE06, which shifts its levels with depth. The alloy's order has two planes of pure Si and two of half Ge in turn, which a trend with depth will follow. The three planes beside interface 2 have no Ge."], "members": [{"member": "a dangling bond on Si, backed by three Si, at H110, 0.8 Å into the Si₀.₇₅Ge₀.₂₅ from interface 2, strained Si₀.₇₅Ge₀.₂₅(001) under SiO₂", "note": "In HSE06 and r²SCAN F209 ends on Si4 alone, and not midway in a bond. In r²SCAN another route's end, with the products placed otherwise, lies 0.28 eV under this one's, so the barrier from there is that much higher.", "HSE06": 2.37, "HISS": 2.61, "r²SCAN": 2.22, "RPBE": 2.12}, {"member": "a dangling bond on Si, backed by two Si and one Ge (a model of the Pb1 centre), at H109, 1.0 Å into the Si₀.₇₅Ge₀.₂₅ from interface 1, strained Si₀.₇₅Ge₀.₂₅(001) under SiO₂", "note": "In HSE06 and r²SCAN F209 ends on Si99 alone, and not midway in a bond.", "HSE06": 1.87, "HISS": 2.08, "r²SCAN": 1.82, "RPBE": 1.7}, {"member": "a dangling bond on Si, backed by two Si and one O, at H111, 0.7 Å into the Si₀.₇₅Ge₀.₂₅ from interface 2, strained Si₀.₇₅Ge₀.₂₅(001) under SiO₂", "HSE06": 2.09, "HISS": 2.27, "r²SCAN": 2.08, "RPBE": 1.94}], "agreement": {"margin": 0.05, "all methods": {"on_each_member's_sign": {"agree": 3, "disagree": 0}, "on_each_pair's_order": {"agree": 3, "disagree": 0}}, "HISS against HSE06": {"on_each_member's_sign": {"agree": 3, "disagree": 0}, "on_each_pair's_order": {"agree": 3, "disagree": 0}, "mean_difference": 0.21, "mean_absolute_difference_as_percent_of_the_mean_size": 10.0, "mean_absolute_difference_in_changes_between_members_as_percent_of_their_mean_size": 12.0}, "r²SCAN against HSE06": {"on_each_member's_sign": {"agree": 3, "disagree": 0}, "on_each_pair's_order": {"agree": 3, "disagree": 0}, "mean_difference": -0.07, "mean_absolute_difference_as_percent_of_the_mean_size": 3.3, "mean_absolute_difference_in_changes_between_members_as_percent_of_their_mean_size": 28.0}, "RPBE against HSE06": {"on_each_member's_sign": {"agree": 3, "disagree": 0}, "on_each_pair's_order": {"agree": 3, "disagree": 0}, "mean_difference": -0.19, "mean_absolute_difference_as_percent_of_the_mean_size": 9.0, "mean_absolute_difference_in_changes_between_members_as_percent_of_their_mean_size": 20.0}}}, {"quantity": "the top's height over the separated reactants, with the site neutral, any molecule in the gas and any carrier at the band edge of Si₀.₇₅Ge₀.₂₅, in eV", "methods_and_checks": ["Plane-wave PAW DFT, with waves that fade out about a cutoff of 510 eV and end at 561, the one k-point (¼, ¼, ¼) and 0.01 eV of Gaussian smearing. A learned potential proposed each route, and r²SCAN and HSE06 each relaxed its ends and its elastic band, unless a member's note says otherwise. The other hybrids are single points on HSE06's path, and the other functionals on r²SCAN's. Each member has its own lowest route, so the partner atoms can differ, as well as what the series changes. A route has a start and an end. Each is this route's own local minimum, with the reactants or the products side by side, and their lowest form can lie well under it. A site alone was relaxed once from the clean stack's structure, with no search for lower forms. Against 10 measured activation energies of H₂'s reaction with dangling bonds and of the H's loss, with zero-point terms, HSE06 was 0.35 eV off on average (16% of their size). That missed our marks, but beat predicting no change between like cases. The others' mean misses were: HISS 0.36 eV (17%), r²SCAN 0.39 eV (18%). At the Si and Ge of a channel, its barriers counted from H₂ in the gas were on average 0.33 eV too low (21%), and its energies to free an H atom 0.48 eV too high (18%). Some of the measured barriers count from H₂ dissolved in the oxide, which could move that first error by 0.1 eV (6%) either way. Those are all in Si, SiGe, SiC or SiO₂, and no other material's, passivant's or step's energy was checked. On SiO₂ on strained Si₀.₇₅Ge₀.₂₅(001): The disorder of so small a cell leaves a built-in field of about 0.5 V/nm in the film, in HSE06, which shifts its levels with depth. The alloy's order has two planes of pure Si and two of half Ge in turn, which a trend with depth will follow. The three planes beside interface 2 have no Ge."], "members": [{"member": "a dangling bond on Si, backed by three Si, at H110, 0.8 Å into the Si₀.₇₅Ge₀.₂₅ from interface 2, strained Si₀.₇₅Ge₀.₂₅(001) under SiO₂", "note": "In HSE06 and r²SCAN F209 ends on Si4 alone, and not midway in a bond. In r²SCAN another route's end, with the products placed otherwise, lies 0.28 eV under this one's, so the barrier from there is that much higher.", "HSE06": 2.56, "HISS": 2.79, "r²SCAN": 2.47, "RPBE": 2.23}, {"member": "a dangling bond on Si, backed by two Si and one Ge (a model of the Pb1 centre), at H109, 1.0 Å into the Si₀.₇₅Ge₀.₂₅ from interface 1, strained Si₀.₇₅Ge₀.₂₅(001) under SiO₂", "note": "In HSE06 and r²SCAN F209 ends on Si99 alone, and not midway in a bond.", "HSE06": 2.25, "HISS": 2.44, "r²SCAN": 2.2, "RPBE": 2.0}, {"member": "a dangling bond on Si, backed by two Si and one O, at H111, 0.7 Å into the Si₀.₇₅Ge₀.₂₅ from interface 2, strained Si₀.₇₅Ge₀.₂₅(001) under SiO₂", "HSE06": 2.92, "HISS": 3.07, "r²SCAN": 2.75, "RPBE": 2.68}], "agreement": {"margin": 0.05, "all methods": {"on_each_member's_sign": {"agree": 3, "disagree": 0}, "on_each_pair's_order": {"agree": 3, "disagree": 0}}, "HISS against HSE06": {"on_each_member's_sign": {"agree": 3, "disagree": 0}, "on_each_pair's_order": {"agree": 3, "disagree": 0}, "mean_difference": 0.19, "mean_absolute_difference_as_percent_of_the_mean_size": 7.4, "mean_absolute_difference_in_changes_between_members_as_percent_of_their_mean_size": 11.9}, "r²SCAN against HSE06": {"on_each_member's_sign": {"agree": 3, "disagree": 0}, "on_each_pair's_order": {"agree": 3, "disagree": 0}, "mean_difference": -0.103, "mean_absolute_difference_as_percent_of_the_mean_size": 4.0, "mean_absolute_difference_in_changes_between_members_as_percent_of_their_mean_size": 17.9}, "RPBE against HSE06": {"on_each_member's_sign": {"agree": 3, "disagree": 0}, "on_each_pair's_order": {"agree": 3, "disagree": 0}, "mean_difference": -0.273, "mean_absolute_difference_as_percent_of_the_mean_size": 10.6, "mean_absolute_difference_in_changes_between_members_as_percent_of_their_mean_size": 13.4}}}]}